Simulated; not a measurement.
{"conductor": "TiN (rock salt)", "space_group": "Fm-3m (225)", "shape": "a free-standing (111) film with both faces ending in Ti", "atoms_in_the_bare_cut's_repeat": "Ti5N4", "nominal_thickness_nm_at_r²SCAN's_lattice": 1.1, "series": ["The (111) films of TiN (rock salt) with both faces ending in Ti", "Conductors' bare films of about 1.15 nm in thickness"], "about": "The ballistic conductance counts the channels that are open along the current, with the atoms at rest. It's the most that this perfect periodic structure could pass, with ideal contacts, and isn't a resistivity: a real line conducts far less once it's longer than a mean free path, and roughness can scatter its surface's states most.", "method": "Plane-wave PAW DFT in VASP, in r²SCAN, PBEsol and RPBE, at 450 eV, with the datasets N and Ti_pv, about 15 Å of vacuum and no dipole correction. The structure is r²SCAN's, and in PBEsol and RPBE it's scaled evenly to that method's own bulk volume, without being relaxed again. The self-consistent run, which gives the work function, has a Gaussian smearing of 0.06 eV, and k-points that span 60 Å or more. In its fixed potential we took the bands and their slopes at 601 k-points in r²SCAN, on a mesh that is 2 times as fine near the Fermi level. Our own script then continued each level linearly across its cell of that mesh, found the chemical potential at 300 K, and averaged the number of open channels over the electrons' energies. The bulk's values are calculated likewise, along the same direction. The nominal thickness is that of a layer that holds the conductor's atoms at the bulk's mean volume for an atom. The excess energy is at 0 K, over as much of the bulk crystal as its atoms make, with the rest as Ti metal. That is a lower bound, as the conductor may form a richer compound before it can stand beside that element. 1 fΩ m² is 10⁻¹⁵ Ω m², and one quantum is 77.5 µS.", "structure_found_by": "It's a flat cut through the crystal. It keeps r²SCAN's bulk lattice along its plane, in the shortest repeat. PBEsol relaxed all its atoms, both as cut and from a shaken start with no symmetry. The shaken one ended no lower, to within 5 meV, so r²SCAN then relaxed the other. Longer repeats and other packings weren't searched, so it needn't be the lowest form, and a real film might reconstruct or break up. r²SCAN's relaxation has 0.1 eV of smearing, and k-points that span 40 Å or more. With those it also tried a start with parallel moments and one with mixed signs. The cell is 0.087 eV lower with moments, so it was relaxed again with them, and the other methods start from those. Each method's final run also started from larger moments, whose state is taken, with no further relaxation, if it's over 3 meV lower. Another magnetic order may be lower still.", "tests": "Our sums gave free electrons' exact conductance within 1% in one, two and three dimensions, but they can miscount at a node or a small gap, usually upwards, unless the mesh there is very fine. Several metals' bulk conductances are within about 1% of those that a second code, our DFT code, gave by another method, and CoSi's and CuAl2's within 3%. A finer mesh moved most tested bulks' by at most about 1%. In seven films, of Cu, Ru, Mo, NiAl, MoP, CoSi and NbAs, a cutoff of 600 eV, 5 Å more vacuum, denser k-points or a finer mesh for the bands moved r²SCAN's conductance by at most 1.1%, its excess energy by 0.4% and its work function by 0.03 eV (0.7%). ", "lab_check": "The conductance hasn't been checked against measurements. The work functions missed our check, on 24 clean faces of ten elements, in films of 1.5 nm or more, against Derry, Kern and Worth's recommended values (as arXiv:1902.07811 quotes them). On average r²SCAN's were 0.28 eV (5.9%) off, PBEsol's 0.20 eV (4.2%) and RPBE's 0.41 eV (8.7%), mostly too low, where our mark was 5%. Their changes between faces were 38 to 43% off, against a mark of 35%, though about 89% had the right sign.", "doubts": ["Some of these results are doubtful; see the notes after them."], "results": {"r²SCAN": {"ballistic_conductance_along": {"[10-1]": {"in_quanta_of_2e2_over_h_per_nm_of_width": 8.33, "per_area_of_the_cross_section_per_fOhm_m2": 0.586, "the_bulk's_per_fOhm_m2": 1.26, "over_the_bulk's": 0.467, "quanta_with_the_chemical_potential_shifted_by_eV": {"-0.2": 8.45, "-0.1": 9.11, "+0.1": 9.54, "+0.2": 11.1}, "percent_in_the_up_spin": 43, "conductivity_over_the_bulk's_if_all_states_had_one_lifetime": 0.2}, "[1-21]": {"in_quanta_of_2e2_over_h_per_nm_of_width": 8.05, "per_area_of_the_cross_section_per_fOhm_m2": 0.567, "the_bulk's_per_fOhm_m2": 1.28, "over_the_bulk's": 0.442, "quanta_with_the_chemical_potential_shifted_by_eV": {"-0.2": 8.31, "-0.1": 8.87, "+0.1": 9.26, "+0.2": 10.7}, "percent_in_the_up_spin": 43, "conductivity_over_the_bulk's_if_all_states_had_one_lifetime": 0.2}}, "density_of_states_at_the_chemical_potential_per_eV_and_atom_of_the_conductor": 0.457, "the_bulk's_density_of_states": 0.409, "work_function_eV": 4.5, "excess_energy_eV_per_atom": 0.203, "excess_energy_per_nominal_surface_J_m2": 1.89, "moments_in_the_atoms'_spheres_muB": {"least": -0.15, "most": 0.62, "sum": 1.26}}, "PBEsol": {"lengths_scaled_by": 0.9933, "ballistic_conductance_along": {"[10-1]": {"in_quanta_of_2e2_over_h_per_nm_of_width": 10.4, "per_area_of_the_cross_section_per_fOhm_m2": 0.738, "the_bulk's_per_fOhm_m2": 1.27, "over_the_bulk's": 0.582, "quanta_with_the_chemical_potential_shifted_by_eV": {"-0.2": 7.12, "-0.1": 8.59, "+0.1": 10.1, "+0.2": 10.2}, "percent_in_the_up_spin": 45, "conductivity_over_the_bulk's_if_all_states_had_one_lifetime": 0.208}, "[1-21]": {"in_quanta_of_2e2_over_h_per_nm_of_width": 10.2, "per_area_of_the_cross_section_per_fOhm_m2": 0.725, "the_bulk's_per_fOhm_m2": 1.3, "over_the_bulk's": 0.56, "quanta_with_the_chemical_potential_shifted_by_eV": {"-0.2": 6.98, "-0.1": 8.48, "+0.1": 9.86, "+0.2": 9.99}, "percent_in_the_up_spin": 46, "conductivity_over_the_bulk's_if_all_states_had_one_lifetime": 0.208}}, "density_of_states_at_the_chemical_potential_per_eV_and_atom_of_the_conductor": 0.72, "the_bulk's_density_of_states": 0.404, "work_function_eV": 4.58, "excess_energy_eV_per_atom": 0.201, "excess_energy_per_nominal_surface_J_m2": 1.89, "moments_in_the_atoms'_spheres_muB": {"least": -0.06, "most": 0.4, "sum": 0.72}}, "RPBE": {"lengths_scaled_by": 1.0095, "ballistic_conductance_along": {"[10-1]": {"in_quanta_of_2e2_over_h_per_nm_of_width": 9.63, "per_area_of_the_cross_section_per_fOhm_m2": 0.672, "the_bulk's_per_fOhm_m2": 1.23, "over_the_bulk's": 0.546, "quanta_with_the_chemical_potential_shifted_by_eV": {"-0.2": 7.29, "-0.1": 8.37, "+0.1": 9.68, "+0.2": 10.2}, "percent_in_the_up_spin": 46, "conductivity_over_the_bulk's_if_all_states_had_one_lifetime": 0.2}, "[1-21]": {"in_quanta_of_2e2_over_h_per_nm_of_width": 9.45, "per_area_of_the_cross_section_per_fOhm_m2": 0.659, "the_bulk's_per_fOhm_m2": 1.26, "over_the_bulk's": 0.525, "quanta_with_the_chemical_potential_shifted_by_eV": {"-0.2": 7.15, "-0.1": 8.26, "+0.1": 9.4, "+0.2": 9.99}, "percent_in_the_up_spin": 46, "conductivity_over_the_bulk's_if_all_states_had_one_lifetime": 0.2}}, "density_of_states_at_the_chemical_potential_per_eV_and_atom_of_the_conductor": 0.752, "the_bulk's_density_of_states": 0.44, "work_function_eV": 4.33, "excess_energy_eV_per_atom": 0.175, "excess_energy_per_nominal_surface_J_m2": 1.6, "moments_in_the_atoms'_spheres_muB": {"least": -0.09, "most": 0.5, "sum": 0.99}}}, "agreement_on_the_conductance_per_area": {"[10-1]": {"range_across_methods_as_percent_of_their_mean": 23, "it_is": "below the bulk's in every method"}, "[1-21]": {"range_across_methods_as_percent_of_their_mean": 24, "it_is": "below the bulk's in every method"}}, "inside_the_film": {"about": "In r²SCAN. The shares of the conductance along [10-1] weigh each state by its projections on the atoms' spheres, which favour d orbitals.", "layers": 9, "spacings_of_the_top_layers_in_the_bulk_and_here_A": [[1.222, 1.128], [1.222, 1.233], [1.222, 1.246]], "percent_of_the_conductance_by_layer_from_the_top": [["Ti", 25.2], ["N", 1.2], ["Ti", 13.0], ["N", 1.8], ["Ti", 17.5], ["N", 1.8], ["Ti", 13.0], ["N", 1.2], ["Ti", 25.2]]}, "structure_in_r²SCAN": {"repeat_A": [[2.9943, 0.0, 0.0], [1.4972, 2.5932, 0.0]], "currents'_directions": {"[10-1]": [1.0, 0.0, 0.0], "[1-21]": [0.0, -1.0, 0.0]}, "atoms_A": [["Ti", 1.497, 0.864, 7.567], ["N", 2.994, 1.729, 8.695], ["Ti", 0.0, 0.0, 9.928], ["N", 1.497, 0.864, 11.174], ["Ti", 2.994, 1.729, 12.4], ["N", 0.0, 0.0, 13.626], ["Ti", 1.497, 0.864, 14.872], ["N", 2.994, 1.729, 16.105], ["Ti", 0.0, 0.0, 17.233]], "their_moments_muB": [0.62, 0.0, -0.14, 0.0, 0.29, 0.0, -0.14, 0.0, 0.62]}, "notes_on_the_results": {"doubts": ["It has moments in r²SCAN, unlike the bulk in these runs. r²SCAN tends to overestimate a metal's moments, so they may be too large or spurious."]}, "run_times": ["r²SCAN relaxation of a bulk crystal, in VASP, 4 runs (2 atoms): 19 to 41 s each on 16 vCPUs (AMD EPYC, Intel Xeon).", "r²SCAN bands of a bulk crystal, in VASP (2 atoms): 343 s on 16 vCPUs (Intel Xeon).", "PBEsol relaxation of a bulk crystal, in VASP, 4 runs (2 atoms): 11 to 24 s each on 16 vCPUs (AMD EPYC, Intel Xeon).", "PBEsol bands of a bulk crystal, in VASP (2 atoms): 87 s on 16 vCPUs (Intel Xeon).", "RPBE relaxation of a bulk crystal, in VASP, 4 runs (2 atoms): 8 to 22 s each on 16 vCPUs (AMD EPYC, Intel Xeon).", "RPBE bands of a bulk crystal, in VASP (2 atoms): 105 s on 16 vCPUs (Intel Xeon).", "PBEsol relaxation of a film, in VASP, 2 runs (9 atoms): 141 to 449 s each on 16 vCPUs (AMD EPYC).", "r²SCAN relaxation of a film, in VASP, 2 runs (9 atoms): 333 to 843 s each on 16 vCPUs (AMD EPYC).", "r²SCAN single point of a film, in VASP, 3 runs (9 atoms): 431 to 717 s each on 16 vCPUs (AMD EPYC).", "r²SCAN bands of a film, in VASP (9 atoms): 3,184 s on 16 vCPUs (AMD EPYC).", "r²SCAN single point of a bulk crystal, in VASP, 2 runs (2 atoms): 26 to 90 s each on 16 vCPUs (AMD EPYC, Intel Xeon).", "PBEsol bands of a film, in VASP (9 atoms): 1,608 s on 16 vCPUs (AMD EPYC).", "PBEsol single point of a film, in VASP (9 atoms): 192 s on 16 vCPUs (Intel Xeon).", "PBEsol single point of a bulk crystal, in VASP, 2 runs (2 atoms): 15 to 23 s each on 16 vCPUs (AMD EPYC, Intel Xeon).", "RPBE bands of a film, in VASP (9 atoms): 1,862 s on 16 vCPUs (AMD EPYC).", "RPBE single point of a film, in VASP (9 atoms): 123 s on 16 vCPUs (Intel Xeon).", "RPBE single point of a bulk crystal, in VASP, 2 runs (2 atoms): 20 to 29 s each on 16 vCPUs (AMD EPYC)."]}